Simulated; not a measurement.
{"formula": "CuGaMo2O8", "space_group": "C2/c", "property": "band gap under pressure", "method": {"name": "r²SCAN, from cells of slightly less and more volume with the shape and atoms relaxed, at 0 K", "program": "dft", "known_error": "In our tests of r²SCAN on nine mostly stiff crystals without moments, the gap's dE/d ln V was on average 1.0 eV from the measured one and its dE/dP 7 meV per GPa, though a soft crystal's error per GPa can be many times that."}, "notes": ["The remaining notes are on the crystal's structure and ground state.", "r²SCAN puts Cu's and Ag's filled d levels too high, so such a compound's gap is typically 0.8 to 1.5 eV too narrow, and can close."], "caution": "Some of these results are doubtful; see the notes after them.", "values": {"gap_slope_with_pressure_meV_per_GPa": -1.1, "gap_slope_with_log_volume_eV": 0.19, "least_direct_gap_slope_with_log_volume_eV": -0.81, "hydrostatic_bulk_modulus_GPa": 164}, "structure": {"cell": {"a": 9.187, "b": 11.347, "c": 4.879, "beta": 90.19}, "sites": [["Cu", "4e", 0, 0.1611, 0.25], ["Ga", "4e", 0, 0.6634, 0.25], ["Mo", "8f", 0.2478, 0.0927, 0.7475], ["O", "8f", 0.1186, 0.3164, 0.0832], ["O", "8f", 0.1203, 0.195, 0.6037], ["O", "8f", 0.1355, 0.4406, 0.5754], ["O", "8f", 0.142, 0.0501, 0.0567]], "relaxed_in": "r²SCAN", "starting_structure": "a guess, made by putting other elements into another crystal's structure, and relaxing or resizing it with learned potentials"}, "ground_state": {"method": "r²SCAN", "program": "dft", "energy_above_hull_meV_per_atom": 0, "band_gap_eV": 0.54, "magnetic_order": "none"}, "notes_on_the_results": {"notes": ["With 2% less and more volume (steps of 0.02 in ln V), and the shape and atoms relaxed, the pressure changes by +3.50 and −3.06 GPa, which is a bulk modulus of 164 GPa. Each 1% of volume changes a by 0.35%, b by 0.44% and c by 0.21%, and the angles too.", "The r²SCAN gap changes by −1 meV when squeezed and by +6 meV when stretched, so dE/d ln V is 0.19 eV and dE/dP is −1.1 meV per GPa. The two sides differ, so that slope is rough.", "The least direct gap changes by +18 meV when squeezed and by −14 meV when stretched, so its dE/d ln V is −0.81 eV and its dE/dP is 4.9 meV per GPa.", "A slope of under 1 eV in the volume is within the method's error, so even its sign is unsure."]}, "run_times": {"this_property": ["r²SCAN relaxation in a fixed cell, 9 runs (24 atoms, 168 k-points): from 15 s (4 steps) to 45 s (6 steps) on 16 vCPUs (AMD EPYC), summing to 4.2 min.", "r²SCAN single point with band energies, 3 runs (24 atoms, bands at 42 k-points): from 10 s (120 k-points) to 12 s (96 k-points) on 16 vCPUs (AMD EPYC), summing to 32 s.", "Together these used 76 vCPU-minutes."]}}